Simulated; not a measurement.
{"formula": "Y3Mg3RhIrCu", "space_group": "P-6", "property": "Mössbauer parameters", "of": {"nucleus": "193Ir"}, "method": {"name": "r²SCAN", "program": "dft", "known_error": "These runs use's own PAW data, which differ from the ground state's."}, "notes": ["Spin–orbit coupling is left out, which can move the gradients at and beside Ir. In our tests it moved some heavy elements' by next to nothing, and Bi's in Bi₂Se₃ by over half."], "values": {"sites": {"Ir": {"isomer_shift_mm_per_s": 2.18, "quadrupole_splitting_mm_per_s": 2.68, "Vzz_1e21_V_per_m2": 17.4, "asymmetry": 0, "Vzz_axis": "along c"}}}, "structure": {"cell": {"a": 7.344, "c": 3.983}, "sites": [["Y", "3j", 0.0856, 0.3367, 0], ["Mg", "3k", 0.4218, 0.3333, 0.5], ["Rh", "1b", 0, 0, 0.5], ["Ir", "1d", "1/3", "2/3", 0.5], ["Cu", "1e", "2/3", "1/3", 0]], "relaxed_in": "r²SCAN", "starting_structure": "a calculated one from the Open Quantum Materials Database"}, "ground_state": {"method": "r²SCAN", "program": "dft", "energy_above_hull_meV_per_atom": 0, "magnetic_order": "none"}, "notes_on_the_results": {"notes": ["The parameters are for atoms at rest. Velocities are for the γ ray of 73 keV. The splitting has the sign of eQVzz, for the ground level's tabulated quadrupole moment Q of +751 mb (Stone, IAEA, INDC(NDS)-0833, 2021).", "By Löwdin's projections in the DFT code, Ir's d orbitals hold 8.37 electrons, and dxy + dx²−y² − (dxz + dyz)/2 − dz² is +0.03, with z along the axis of Vzz. These counts move charge from anions to cations, so they compare only between sites with like neighbours, and to about 0.03 electron. A positive imbalance makes Vzz more positive, but uneven p orbitals, which aren't counted, often outweigh it.", "The isomer shift is against Ir metal, from the density at the nucleus by a straight line that is fitted to the measured shifts of 7 sites. So few sites make the known error itself unsure, and five of them are complex ions, which we calculated in salts of our own choice."]}, "run_times": {"this_property": ["r²SCAN single point with electric field gradients (9 atoms, 2,541 k-points): 1.7 min on 4 vCPUs (Intel Xeon).", "r²SCAN single point with electric field gradients on a coarser k-mesh as a check (9 atoms, 1,200 k-points): 1.9 min on 4 vCPUs (Intel Xeon).", "r²SCAN single point (9 atoms, 637 k-points): 40 s on 4 vCPUs (AMD EPYC).", "Together these used 17 vCPU-minutes."]}}